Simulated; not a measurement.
{"what": "Modifying a surface, as before an etch: O replaced by S, on bare monoclinic WO₃(001)", "coverage": "1 exchange in the cell, which is 0.9 per nm², or 1/2 for each (1×1) cell of the unreconstructed face", "series": "The coverage changes, through 1, 2, 3, 4 and 6 in the cell.", "method": "Plane-wave PAW DFT in our DFT code, with a smooth cutoff centred on 570 eV, a Γ-centred 2×2 mesh, a dipole correction, and Gaussian smearing of 0.02 eV, extrapolated to zero. Slabs and gases were relaxed in r²SCAN+rVV10. RPBE, rev-vdW-DF2 and HSE06 are single points on the r²SCAN+rVV10 structures and lattice, and of those only rev-vdW-DF2 has dispersion. The cell keeps the untreated lattice, so a modified layer can be strained. Energies have no zero-point, thermal or spin–orbit terms, and none is a barrier. Each slab's energy had a search for lower electronic states, spin-polarised ones included (a lighter one in HSE06). Each gas is the lowest of a few shapes, in each functional's own lowest spin, which needn't be the measured ground state.", "starting_surface": "W₃₂O₉₆, over 108.5 Å². The slab was cut from the bulk crystal, with 4 layers of octahedra, of which the lowest 2 are held. Half of the outer W keep their upright O. Its back is bare and relaxed. The crystal's relaxed lattice is up to 2.5% from the measured one (Acta Cryst. B 25, 1420), and the slab's W planes lie 3 to 4% further apart than in that relaxed crystal.", "search": "Basin hopping with short anneals, on the learned potentials PET-MAD-XS and PET-MAD-S (1.6), which have no spin, tried 5,162 structures, with the added atoms on the surface, in its bonds and beneath it. The surface's own atoms could move, but none was added or lost beyond the exchange, which fixes only the net composition. A structure didn't count if a molecule had come off, if two like added atoms had bonded, if one lay among the held atoms, or if it stood over 6 Å above the starting top. DFT calculated 4 of them and relaxed 2, with PET-MAD-S choosing the optimiser's steps. The lowest in this cell needn't be the real surface's form, nor one that it can reach.", "known_errors": "This surface's values haven't been checked against measurements. On elemental metals, r²SCAN+rVV10 overbound 14 measured adatoms by a mean 12% of their bonds (0.41 eV), and RPBE erred by 5%. Against nine measured enthalpies of reactions among main-group gases, the bare electronic energies were off by a mean 2% (0.16 eV) in r²SCAN+rVV10, 8% in RPBE, 5% in rev-vdW-DF2 and 2% in HSE06. Against four of tungsten's fluorides, which also lack spin–orbit coupling, r²SCAN+rVV10 overbound by a mean 7% (0.9 eV). Removal energies haven't been checked against measurements, and aren't etch rates. They can jump by several eV between coverages, with how well the hole heals. Of about 1,600 whose remaining atoms another calculation also reached, a fifth were over 10% lower with the rest in its lowest known form. RPBE's removal energies can be far below the others'. In one test each on Si, TiN and HfO₂, relaxing the slabs in RPBE at its own volume raised them by 1, 5 and 19% (up to 0.65 eV), which closed under a fifth of that difference. A second search, twice as hard and from another seed, ended over 0.05 eV a cell above or below the first in 3 of 78 plain overlayers, and in 33 of 76 rebuilt layers. Those 33 differed by a median 3% of the mean reaction energy (0.04 eV), and four by over 10%. On the same structures and one k-point, VASP differed from our DFT code by a mean 0.7% in both 173 reaction energies (0.01 eV) and 100 removal energies (0.03 eV).", "lowest_structure_in_r²SCAN+rVV10": "The added atoms lie on the surface, and break none of its back bonds.", "reaction_energies_eV (negative is downhill)": [{"reaction": "O(surface) + H₂S(g) → S(surface) + H₂O(g)", "mean_from_the_starting_surface": {"r²SCAN+rVV10": 0.11, "RPBE": 0.2, "rev-vdW-DF2": 0.08, "HSE06": 0.13}, "methods_on_its_sign": "they agree"}, {"reaction": "O(surface) + 1/2 S₂(g) → S(surface) + 1/2 O₂(g)", "mean_from_the_starting_surface": {"r²SCAN+rVV10": 1.78, "RPBE": 1.8, "rev-vdW-DF2": 1.74, "HSE06": 1.8}, "methods_on_its_sign": "they agree"}], "the_modified_layer": {"about": "All in r²SCAN+rVV10, as means over each group. For the surface's own atoms, two numbers are the values before and after the modification. Bonds are judged by distance. A back bond joins two of the starting surface's atoms, other than H and terminal groups, and counts as broken once it's 25% longer or another atom has gone into it. ICOHP (more negative for a stronger covalent bond, and not a bond energy) and the bond order ICOBI come from our DFT code's own, still provisional projection, and compare only between bonds of the same elements. Bader's charges are left out where their basins are in doubt. Löwdin's depend on the projection, and show only trends.", "added_atoms": [{"atoms": "1 S, bonded to 1 W", "height_over_those_Å": 2.07, "Bader_charge_e": -0.49, "Löwdin_charge_e": -0.14, "S–W": {"length_Å": 2.116, "ICOHP_eV": -8.54, "ICOBI": 2.02}}], "lowest_and_highest_added_atom_over_the_starting_top_Å": [0.43, 0.43], "mean_distance_to_the_nearest_like_added_atom_Å": {"S": 10.42}, "the_surface's_atoms": [{"atoms": "1 W, bonded to 1 S of the added atoms", "rise_Å": 0.02, "Bader_charge_e": [3.12, 2.79], "change_of_Löwdin_charge_e": -0.29, "back_bonds_an_atom": {"before": 5.0, "kept": 5.0}, "kept_back_bonds": {"to": "O", "length_Å": [2.007, 2.011], "ICOHP_eV": [-5.45, -5.46], "ICOBI": [0.652, 0.661]}}], "broken_back_bonds_in_the_cell": 0}, "levels_eV": {"about": "The edges are the highest filled and lowest empty levels on the mesh, from the vacuum over the top face. The whole slab's are often states of its untreated back, so the upper half's take only levels with a third or more of their weight above about the starting slab's middle, and can jump by 1 eV or more as a level crosses that share. They are a thin slab's, which may be surface states, and aren't the bulk's ionisation energy or electron affinity.", "edges": {"r²SCAN+rVV10": {"before": {"whole_slab": [-8.25, -6.91], "upper_half": [-8.25, -6.83]}, "after": {"whole_slab": [-7.93, -6.68], "upper_half": [-7.93, -6.6]}}, "HSE06": {"before": {"whole_slab": [-9.0, -6.79], "upper_half": [-9.0, -6.71]}, "after": {"whole_slab": [-8.45, -6.52], "upper_half": [-8.45, -6.44]}}}, "rise_of_the_vacuum_level_over_the_held_atoms'_potential": {"r²SCAN+rVV10": -0.23, "RPBE": -0.2, "rev-vdW-DF2": -0.25, "HSE06": -0.26}}, "other_structures": {"others_that_r²SCAN+rVV10_relaxed_to_within_0.01_to_0.2_eV_a_cell": 0, "some_with_other_sites_or_bonds (which needn't be the next lowest)": [{"r²SCAN+rVV10_energy_above_this_one_eV_a_cell": 0.91, "added_atoms": "1 S bonded to 1 W. Broken bonds of the surface's own: 1."}]}, "structure": {"about": "Relaxed in r²SCAN+rVV10, in Cartesian Å, and without its 96 deepest atoms.", "cell": [[10.416, 0.0, 0.0], [-0.042, 10.416, 0.0], [0.0, 0.0, 35.0]], "added": ["S 1.60 8.28 18.27"], "others": ["O 6.52 8.70 17.85", "O 1.33 3.50 17.85", "O 6.85 3.16 17.82", "W 1.68 8.69 16.20", "W 1.60 3.58 16.19", "W 6.79 8.79 16.19", "W 6.92 3.49 16.17", "O 8.07 4.96 16.16", "O 2.83 10.16 16.15", "O 8.01 10.22 16.12", "O 2.83 5.01 16.12", "O 3.08 2.32 16.06", "O 8.27 7.54 16.06", "O 5.39 4.69 16.05", "O 0.16 9.89 16.04", "O 5.34 9.93 15.70", "O 0.16 4.72 15.69", "O 3.07 7.51 15.66", "O 8.31 2.30 15.66", "O 0.47 2.06 15.65", "O 5.65 7.27 15.65", "O 5.64 2.09 15.58", "O 0.41 7.30 15.57", "W 4.19 0.97 15.43", "W 9.51 0.84 15.43", "W 4.28 6.06 15.43", "W 9.38 6.18 15.43", "O 6.89 3.88 13.88", "O 1.66 9.10 13.88", "O 7.13 8.82 13.88", "O 1.95 3.61 13.88"]}, "second_code": {"method": "r²SCAN+rVV10 single points on the same structures, in our DFT code and in VASP (600 eV), in eV. Both use one k-point, so they compare the codes and aren't converged values.", "O(surface) + H₂S(g) → S(surface) + H₂O(g)": {"our DFT code": 0.11, "VASP": 0.11}}, "run_times": ["r²SCAN+rVV10 relaxation of the starting surface in our DFT code, with other functionals' single points (128 atoms): 674 s on 16 vCPUs (AMD EPYC).", "r²SCAN+rVV10 relaxations of a gas in our DFT code, with other functionals' single points, 4 runs (2 to 3 atoms): 143 to 800 s each on 8 vCPUs (AMD EPYC).", "relaxations with the treatment undone, on the learned potential PET-MAD-S (1.6): 202 s on 16 vCPUs (Intel Xeon 6975P-C).", "HSE06 single points in our DFT code, from r²SCAN+rVV10's states, 2 runs (128 atoms): 51 to 60 s each on one H100.", "basin hopping on the learned potentials PET-MAD-XS and PET-MAD-S (1.6), 2 runs (128 atoms): 1,270 to 1,293 s each on 16 vCPUs (Intel Xeon).", "r²SCAN+rVV10 relaxations of a coverage's candidates in our DFT code, with other functionals' single points (128 atoms): 4,520 s on 16 vCPUs (AMD EPYC).", "single point with r²SCAN+rVV10 in our DFT code, 2 runs (128 atoms): 85 to 275 s each on 16 vCPUs (AMD EPYC, AMD EPYC 9755)."]}